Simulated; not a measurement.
{"material": "amorphous Sc₂O₃ on monolayer MoTe₂", "family": "amorphous insulators on monolayer channels", "design": {"channel": "MoTe2", "host": "Sc", "guest": null, "share": 0.3, "nitrogen": 0}, "what": "one periodic stack of amorphous Sc₂O₃ and monolayer MoTe₂, with two interfaces", "formula": "Mo12Sc58H8O91Te24", "method": "A stack is periodic, with one perfect trigonal prismatic sheet of 12 formula units between the two faces of a film of the insulator. The film was melted and quenched alone by the learned potential PET-MAD, with every mass set to 25 u, and four hydrogens on each face, which extra anions balance (two H₂O in an oxide). Restraints kept it within 21 Å, the anions apart, and each hydrogen on an anion near its face. That potential, with D3's dispersion, laid the sheet on the film and set the stack's height. Then r²SCAN+rVV10 relaxed its atoms for up to about eight steps at Γ, and r²SCAN at one other k-point lined up the sheet and the film's middle by the potentials at their atoms. The insulator's edges are medians over 6 cells of the glass alone, which PET-MAD quenched and r²SCAN relaxed. They are from PBE0 with 1/ε∞ of exact exchange, in one snapshot of PET-MAD's zero-point and 300 K vibrations. The sheet is cut from the 2H crystal, as r²SCAN+rVV10 relaxes that. Its edges are the free sheet's in HSE06, each moved as spin–orbit coupling moves r²SCAN's. The code is our DFT code, but for the crystal, the spin–orbit shifts and the glass's ε∞, which are VASP's.", "check_against_measurements": {"summary": "This method failed its check, against 20 barriers for holes by photoemission on MoS₂ and WS₂ of one or more layers. A change of insulator was 1.31 eV off (root mean square), where 0.5 was allowed and predicting no change gives 1.28. The values were 1.0 eV off, and the worst, one each of TiO₂ and ZnO, 2.5 eV. Three changes of channel on silica were 0.95 eV off, against 0.57. Six conduction edges by internal photoemission were from 0.4 eV too low to 1.4 eV too high. These figures are from before hydrogen was tethered to the anions in the melt. The channel's gap, which the barrier for electrons subtracts, is unchecked, as are the density, the permittivity and the bonds.", "properties": {}}, "caveats": ["The barriers rest on the dipoles of the film's faces, which the potential and the assumed amount of hydrogen set, and the standard errors leave that out. The potential feels no long-range field, and nothing keeps a film unpolarised. So a stack's barriers are for the film's middle, between faces whose own can differ by 2 eV. An insulator that is grown on a sheet may meet it quite differently, and its screening of the sheet's gap isn't included.", "A stack has a gap if r²SCAN gives it over 0.3 eV at its one k-point. The others are averaged in, and the mean is unsound if they are the majority.", "By our own rule, a cell is partly crystallised if its cations' strongest Bragg peak is over half a perfect crystal's. Glassy ones have 0.15 to 0.4 of it, and some lie between.", "The hybrid's gaps of these glasses can miss those of real films by about 2 eV either way. Silica's is 9.9 eV against a measured 8.9 (Afanas'ev and Stesmans, 2000).", "The quick quench leaves defects in some films, such as molecules of water, or silicon with under four anions."], "this_stack": {"electron_barrier_ev": 2.552, "hole_barrier_ev": 1.852, "r2scan_gap_at_one_k_point_ev": 1.471}, "mean_of_all_stacks": {"electron_barrier_ev": 2.34, "hole_barrier_ev": 2.064, "percent_with_a_gap": 100.0}, "partly_crystallised": false, "strongest_bragg_peak_of_the_cations": 0.235, "closest_pair_across_without_hydrogen": {"atoms": "Te–O", "angstrom": 3.05}, "hydrogens_on_no_anion": 0, "oxygens_with_two_or_more_hydrogens": 0, "quench_ps": 13.8, "structure_from_learned_potential": {"lattice_angstrom": [[12.271, 0.0, 0.0], [-6.135, 10.627, 0.0], [0.0, 0.0, 22.867]], "sites_fractional": [["Mo", 0.1457, 0.6724, 0.0918], ["Te", 0.8105, 0.3383, 0.012], ["Te", 0.8084, 0.3379, 0.1676], ["Mo", 0.3137, 0.0035, 0.0898], ["Te", 0.9798, 0.6717, 0.0122], ["Te", 0.977, 0.6696, 0.1707], ["Mo", 0.1453, 0.1709, 0.09], ["Te", 0.8121, 0.8391, 0.0141], ["Te", 0.8102, 0.8384, 0.1687], ["Mo", 0.312, 0.5027, 0.0903], ["Te", 0.9786, 0.1721, 0.0118], ["Te", 0.9783, 0.173, 0.1677], ["Mo", 0.4787, 0.8391, 0.0906], ["Te", 0.1462, 0.5063, 0.0132], ["Te", 0.1461, 0.5045, 0.1696], ["Mo", 0.4778, 0.3355, 0.0887], ["Te", 0.1442, 0.0023, 0.0118], ["Te", 0.1475, 0.0044, 0.1679], ["Mo", 0.645, 0.6699, 0.0907], ["Te", 0.3106, 0.3363, 0.0108], ["Te", 0.3128, 0.3362, 0.1679], ["Mo", 0.8107, 0.0066, 0.0905], ["Te", 0.4806, 0.6729, 0.0132], ["Te", 0.4777, 0.6702, 0.168], ["Mo", 0.6431, 0.17, 0.0896], ["Te", 0.3115, 0.8361, 0.0113], ["Te", 0.3131, 0.8382, 0.1701], ["Mo", 0.812, 0.5062, 0.0902], ["Te", 0.4777, 0.1689, 0.01], ["Te", 0.4781, 0.1707, 0.1686], ["Mo", 0.9785, 0.8362, 0.0919], ["Te", 0.6463, 0.5054, 0.0112], ["Te", 0.6423, 0.5021, 0.1676], ["Mo", 0.9782, 0.3393, 0.0907], ["Te", 0.6447, 0.0045, 0.0109], ["Te", 0.6437, 0.0053, 0.1694], ["O", 0.6064, 0.0207, 0.4225], ["Sc", 0.8772, 0.6806, 0.3433], ["Sc", 0.5703, 0.4811, 0.6905], ["O", 0.0398, 0.4402, 0.4128], ["Sc", 0.3814, 0.4452, 0.4508], ["Sc", 0.9876, 0.9292, 0.8218], ["O", 0.3924, 0.5879, 0.5364], ["O", 0.5631, 0.172, 0.7424], ["O", 0.2182, 0.6433, 0.3192], ["Sc", 0.0646, 0.9116, 0.4598], ["Sc", 0.0489, 0.2962, 0.4523], ["Sc", 0.4669, 0.9023, 0.5847], ["Sc", 0.8725, 0.7697, 0.6252], ["O", 0.6115, 0.329, 0.657], ["Sc", 0.6978, 0.1759, 0.5435], ["Sc", 0.5492, 0.9495, 0.3354], ["O", 0.8689, 0.5825, 0.6126], ["O", 0.6439, 0.1523, 0.3208], ["Sc", 0.8922, 0.663, 0.5146], ["O", 0.9157, 0.1607, 0.4037], ["Sc", 0.4262, 0.7156, 0.7209], ["O", 0.3383, 0.1596, 0.6026], ["Sc", 0.2352, 0.8052, 0.3552], ["Sc", 0.7178, 0.9806, 0.649], ["O", 0.9936, 0.0321, 0.2931], ["O", 0.8878, 0.9565, 0.7598], ["Sc", 0.4119, 0.1581, 0.5218], ["Sc", 0.2986, 0.9891, 0.7882], ["O", 0.9154, 0.7267, 0.4344], ["O", 0.4314, 0.7009, 0.8105], ["O", 0.4129, 0.3107, 0.7205], ["O", 0.7289, 0.6433, 0.2821], ["O", 0.1481, 0.6384, 0.5998], ["O", 0.0452, 0.113, 0.8407], ["O", 0.5025, 0.0466, 0.5251], ["O", 0.7701, 0.4877, 0.4969], ["O", 0.3012, 0.1471, 0.3256], ["Sc", 0.6859, 0.7807, 0.3029], ["O", 0.6312, 0.7869, 0.4764], ["O", 0.373, 0.7502, 0.6399], ["O", 0.6615, 0.2688, 0.8464], ["Sc", 0.9805, 0.2092, 0.6065], ["Sc", 0.0543, 0.4685, 0.7136], ["Sc", 0.2388, 0.2575, 0.5669], ["O", 0.0429, 0.4005, 0.6304], ["O", 0.5737, 0.6633, 0.3639], ["O", 0.7068, 0.545, 0.3863], ["O", 0.6156, 0.85, 0.7124], ["Sc", 0.2869, 0.3919, 0.7108], ["O", 0.7168, 0.3259, 0.4002], ["Sc", 0.6067, 0.3969, 0.4469], ["O", 0.8642, 0.1507, 0.6841], ["Sc", 0.7631, 0.6057, 0.8341], ["Sc", 0.9385, 0.1576, 0.7707], ["Sc", 0.7076, 0.6994, 0.4295], ["Sc", 0.8523, 0.571, 0.715], ["O", 0.8356, 0.2757, 0.4794], ["Sc", 0.4313, 0.1734, 0.6784], ["O", 0.9102, 0.9478, 0.4686], ["O", 0.6159, 0.0745, 0.6297], ["O", 0.1346, 0.0061, 0.7687], ["Sc", 0.261, 0.5528, 0.6095], ["O", 0.7468, 0.9832, 0.3289], ["Sc", 0.7435, 0.3486, 0.3138], ["Sc", 0.4237, 0.9592, 0.4475], ["O", 0.1197, 0.2061, 0.7254], ["Sc", 0.757, 0.1725, 0.4007], ["O", 0.9115, 0.5277, 0.3433], ["O", 0.8224, 0.8194, 0.3617], ["Sc", 0.9695, 0.4947, 0.5856], ["Sc", 0.8536, 0.3509, 0.8231], ["O", 0.9075, 0.3243, 0.2994], ["Sc", 0.4693, 0.1638, 0.3395], ["O", 0.3181, 0.7954, 0.7457], ["Sc", 0.777, 0.9138, 0.5292], ["Sc", 0.229, 0.7941, 0.6716], ["O", 0.1596, 0.6004, 0.8328], ["O", 0.7472, 0.6614, 0.6859], ["O", 0.3629, 0.1678, 0.8201], ["Sc", 0.5672, 0.4928, 0.3249], ["O", 0.3886, 0.9706, 0.3318], ["O", 0.5806, 0.5069, 0.6028], ["O", 0.5833, 0.3403, 0.2967], ["Sc", 0.719, 0.2453, 0.6797], ["O", 0.4713, 0.56, 0.7253], ["O", 0.5535, 0.4524, 0.8591], ["Sc", 0.5428, 0.3063, 0.8007], ["O", 0.787, 0.1556, 0.8036], ["Sc", 0.0512, 0.4927, 0.3328], ["Sc", 0.3931, 0.6501, 0.3367], ["O", 0.7935, 0.326, 0.5971], ["Sc", 0.1725, 0.9816, 0.5909], ["O", 0.0825, 0.8163, 0.3229], ["Sc", 0.6834, 0.4221, 0.5818], ["O", 0.9825, 0.3582, 0.8885], ["Sc", 0.6058, 0.0996, 0.8125], ["O", 0.4239, 0.1344, 0.4286], ["O", 0.3322, 0.5126, 0.894], ["Sc", 0.1598, 0.4436, 0.8469], ["O", 0.3673, 0.8048, 0.5096], ["O", 0.0878, 0.1107, 0.6115], ["O", 0.9046, 0.7163, 0.7763], ["O", 0.5256, 0.7998, 0.2887], ["O", 0.0108, 0.5819, 0.5058], ["O", 0.3439, 0.5705, 0.4164], ["O", 0.2075, 0.0596, 0.5036], ["O", 0.8441, 0.9109, 0.6448], ["Sc", 0.1375, 0.999, 0.3098], ["O", 0.5732, 0.5437, 0.4793], ["O", 0.0506, 0.8782, 0.6557], ["O", 0.2803, 0.3895, 0.8024], ["O", 0.2863, 0.3968, 0.623], ["O", 0.1804, 0.8368, 0.8356], ["O", 0.4547, 0.3682, 0.3928], ["O", 0.2036, 0.2993, 0.423], ["O", 0.6779, 0.4763, 0.7612], ["O", 0.0508, 0.8215, 0.5403], ["O", 0.0252, 0.3536, 0.7812], ["O", 0.5921, 0.2847, 0.524], ["O", 0.4134, 0.8077, 0.392], ["Sc", 0.2757, 0.1853, 0.416], ["O", 0.2448, 0.5364, 0.7012], ["Sc", 0.4428, 0.7194, 0.4663], ["O", 0.8956, 0.7773, 0.8819], ["O", 0.3109, 0.9923, 0.6991], ["O", 0.3693, 0.299, 0.5012], ["Sc", 0.2122, 0.1925, 0.8], ["Sc", 0.9178, 0.0064, 0.3832], ["Sc", 0.0443, 0.6735, 0.8102], ["Sc", 0.4655, 0.5611, 0.8202], ["Sc", 0.3248, 0.7763, 0.8307], ["O", 0.6598, 0.6873, 0.8117], ["Sc", 0.1821, 0.7553, 0.5265], ["Sc", 0.8856, 0.4481, 0.4439], ["O", 0.0967, 0.2891, 0.5356], ["O", 0.2763, 0.8927, 0.5906], ["O", 0.8543, 0.3983, 0.7257], ["O", 0.6109, 0.8553, 0.5817], ["Sc", 0.7288, 0.7878, 0.7392], ["O", 0.4386, 0.9654, 0.8365], ["O", 0.4037, 0.5011, 0.293], ["O", 0.214, 0.8487, 0.44], ["O", 0.0515, 0.6364, 0.7196], ["Sc", 0.0303, 0.0191, 0.6916], ["O", 0.7804, 0.7394, 0.5466], ["O", 0.8817, 0.5257, 0.8407], ["O", 0.1001, 0.0287, 0.3912], ["Sc", 0.5739, 0.6354, 0.5533], ["O", 0.8176, 0.0898, 0.5634], ["H", 0.9088, 0.2586, 0.2771], ["H", 0.7812, 0.0378, 0.2954], ["H", 0.334, 0.4215, 0.281], ["H", 0.9931, 0.0866, 0.2629], ["H", 0.8838, 0.7924, 0.9221], ["H", 0.5186, 0.418, 0.8969], ["H", 0.3567, 0.5739, 0.9248], ["H", 0.9721, 0.3847, 0.9266]]}, "structure_after_r2scan": {"lattice_angstrom": [[12.271, 0.0, 0.0], [-6.135, 10.627, 0.0], [0.0, 0.0, 22.867]], "sites_fractional": [["Mo", 0.0951, 0.6699, 0.095], ["Te", 0.7618, 0.3359, 0.0147], ["Te", 0.7611, 0.3339, 0.1711], ["Mo", 0.2658, 0.0001, 0.0922], ["Te", 0.9289, 0.6667, 0.0153], ["Te", 0.9276, 0.6671, 0.1744], ["Mo", 0.0933, 0.1663, 0.0935], ["Te", 0.76, 0.8333, 0.0168], ["Te", 0.761, 0.8358, 0.1715], ["Mo", 0.2614, 0.4977, 0.0941], ["Te", 0.927, 0.1665, 0.0141], ["Te", 0.9272, 0.167, 0.1715], ["Mo", 0.4268, 0.8344, 0.0949], ["Te", 0.0968, 0.5033, 0.017], ["Te", 0.0941, 0.4995, 0.1723], ["Mo", 0.4241, 0.3291, 0.0931], ["Te", 0.0943, 0.9984, 0.015], ["Te", 0.0993, 0.9997, 0.1697], ["Mo", 0.5922, 0.6668, 0.0953], ["Te", 0.2585, 0.3309, 0.0141], ["Te", 0.2596, 0.3305, 0.1729], ["Mo", 0.7604, 0.0025, 0.0936], ["Te", 0.4283, 0.6693, 0.0178], ["Te", 0.424, 0.6654, 0.1733], ["Mo", 0.5938, 0.1681, 0.093], ["Te", 0.2617, 0.832, 0.0142], ["Te", 0.2623, 0.8354, 0.174], ["Mo", 0.7625, 0.5025, 0.0946], ["Te", 0.4288, 0.1671, 0.0128], ["Te", 0.4283, 0.1659, 0.1724], ["Mo", 0.9275, 0.8309, 0.0944], ["Te", 0.5937, 0.5008, 0.0167], ["Te", 0.5902, 0.4971, 0.1718], ["Mo", 0.9273, 0.3329, 0.0933], ["Te", 0.5932, 0.0006, 0.0148], ["Te", 0.5938, 0.0022, 0.1728], ["O", 0.6209, 0.0304, 0.4209], ["Sc", 0.8883, 0.6823, 0.3399], ["Sc", 0.5839, 0.4814, 0.6905], ["O", 0.0483, 0.446, 0.4053], ["Sc", 0.3994, 0.4455, 0.4434], ["Sc", 0.9867, 0.9179, 0.8183], ["O", 0.4064, 0.5934, 0.539], ["O", 0.5702, 0.1742, 0.7409], ["O", 0.2287, 0.6461, 0.3191], ["Sc", 0.08, 0.9069, 0.4575], ["Sc", 0.077, 0.3123, 0.4452], ["Sc", 0.4796, 0.9063, 0.5856], ["Sc", 0.8824, 0.7669, 0.6218], ["O", 0.6175, 0.3283, 0.6549], ["Sc", 0.712, 0.1774, 0.542], ["Sc", 0.5607, 0.9553, 0.3347], ["O", 0.881, 0.5844, 0.6138], ["O", 0.6493, 0.1544, 0.319], ["Sc", 0.9072, 0.6636, 0.5122], ["O", 0.9351, 0.1666, 0.4062], ["Sc", 0.4375, 0.7129, 0.7207], ["O", 0.3477, 0.162, 0.6017], ["Sc", 0.2451, 0.8083, 0.3548], ["Sc", 0.7312, 0.982, 0.6477], ["O", 0.0022, 0.0514, 0.2954], ["O", 0.8916, 0.9452, 0.7532], ["Sc", 0.4242, 0.1603, 0.5213], ["Sc", 0.3105, 0.9848, 0.7925], ["O", 0.9323, 0.7236, 0.4314], ["O", 0.4478, 0.699, 0.8105], ["O", 0.4279, 0.314, 0.7216], ["O", 0.7345, 0.6482, 0.279], ["O", 0.1612, 0.6418, 0.6023], ["O", 0.0429, 0.1092, 0.8362], ["O", 0.515, 0.051, 0.5263], ["O", 0.7844, 0.4892, 0.4957], ["O", 0.3061, 0.1432, 0.3254], ["Sc", 0.6954, 0.7848, 0.305], ["O", 0.6412, 0.7812, 0.4785], ["O", 0.3861, 0.7525, 0.6404], ["O", 0.6769, 0.2658, 0.8434], ["Sc", 0.9943, 0.2186, 0.5968], ["Sc", 0.0724, 0.4733, 0.7137], ["Sc", 0.2554, 0.2669, 0.5652], ["O", 0.0563, 0.4025, 0.6303], ["O", 0.5851, 0.6644, 0.366], ["O", 0.7224, 0.5491, 0.3834], ["O", 0.6272, 0.8484, 0.7097], ["Sc", 0.2986, 0.3865, 0.712], ["O", 0.7386, 0.3344, 0.3974], ["Sc", 0.6245, 0.3975, 0.4437], ["O", 0.91, 0.1315, 0.6774], ["Sc", 0.7766, 0.6035, 0.8364], ["Sc", 0.9549, 0.1546, 0.769], ["Sc", 0.7246, 0.703, 0.4303], ["Sc", 0.8683, 0.5773, 0.7158], ["O", 0.8481, 0.278, 0.4788], ["Sc", 0.4347, 0.1713, 0.6795], ["O", 0.9159, 0.9363, 0.4689], ["O", 0.636, 0.0817, 0.632], ["O", 0.1496, 0.9951, 0.7828], ["Sc", 0.2753, 0.5544, 0.6094], ["O", 0.7586, 0.9902, 0.3328], ["Sc", 0.7539, 0.3522, 0.3101], ["Sc", 0.4391, 0.9635, 0.4472], ["O", 0.1415, 0.1982, 0.725], ["Sc", 0.776, 0.1784, 0.3958], ["O", 0.9204, 0.5331, 0.3245], ["O", 0.8372, 0.8222, 0.3602], ["Sc", 0.9827, 0.4989, 0.5879], ["Sc", 0.8647, 0.3499, 0.8179], ["O", 0.9091, 0.3105, 0.3047], ["Sc", 0.4783, 0.1676, 0.3385], ["O", 0.3307, 0.7925, 0.7465], ["Sc", 0.7901, 0.9125, 0.533], ["Sc", 0.2438, 0.7946, 0.6726], ["O", 0.1719, 0.5917, 0.8284], ["O", 0.7635, 0.6671, 0.6869], ["O", 0.3786, 0.1676, 0.8208], ["Sc", 0.5795, 0.4965, 0.3227], ["O", 0.4001, 0.9727, 0.3334], ["O", 0.595, 0.509, 0.6033], ["O", 0.5924, 0.3426, 0.2939], ["Sc", 0.7225, 0.2527, 0.6792], ["O", 0.4879, 0.5616, 0.7271], ["O", 0.5691, 0.4501, 0.8602], ["Sc", 0.5547, 0.3054, 0.8008], ["O", 0.7952, 0.1566, 0.7871], ["Sc", 0.0571, 0.4946, 0.324], ["Sc", 0.4022, 0.6534, 0.3385], ["O", 0.805, 0.3294, 0.5962], ["Sc", 0.1818, 0.9845, 0.5895], ["O", 0.0934, 0.8228, 0.3225], ["Sc", 0.696, 0.4245, 0.5798], ["O", 0.9859, 0.3506, 0.8854], ["Sc", 0.6174, 0.0978, 0.8077], ["O", 0.4369, 0.1365, 0.4281], ["O", 0.3393, 0.5114, 0.8947], ["Sc", 0.1676, 0.4343, 0.8455], ["O", 0.3807, 0.8101, 0.5102], ["O", 0.0979, 0.1204, 0.6023], ["O", 0.92, 0.7176, 0.7805], ["O", 0.5371, 0.8017, 0.2891], ["O", 0.0261, 0.5816, 0.5076], ["O", 0.352, 0.5712, 0.4185], ["O", 0.2219, 0.0574, 0.501], ["O", 0.8486, 0.9101, 0.6242], ["Sc", 0.1396, 0.0024, 0.3098], ["O", 0.5848, 0.5389, 0.4766], ["O", 0.0538, 0.8915, 0.6538], ["O", 0.2909, 0.3835, 0.8035], ["O", 0.3005, 0.3993, 0.6241], ["O", 0.2006, 0.8263, 0.8412], ["O", 0.4723, 0.3648, 0.3892], ["O", 0.2223, 0.304, 0.4131], ["O", 0.6936, 0.4773, 0.7605], ["O", 0.0625, 0.8218, 0.5402], ["O", 0.039, 0.3491, 0.7775], ["O", 0.603, 0.2897, 0.5215], ["O", 0.4281, 0.8105, 0.3926], ["Sc", 0.2845, 0.1811, 0.4168], ["O", 0.2605, 0.5364, 0.7015], ["Sc", 0.4541, 0.7206, 0.4681], ["O", 0.8906, 0.779, 0.8855], ["O", 0.3188, 0.991, 0.7019], ["O", 0.3761, 0.2991, 0.4972], ["Sc", 0.2188, 0.1814, 0.8019], ["Sc", 0.9278, 0.0071, 0.3877], ["Sc", 0.0617, 0.6716, 0.8109], ["Sc", 0.4746, 0.5556, 0.8215], ["Sc", 0.3399, 0.7723, 0.8314], ["O", 0.6695, 0.682, 0.8155], ["Sc", 0.1965, 0.7578, 0.5282], ["Sc", 0.901, 0.4461, 0.4466], ["O", 0.1215, 0.3076, 0.5294], ["O", 0.2867, 0.8957, 0.5919], ["O", 0.8695, 0.4024, 0.7235], ["O", 0.6215, 0.8661, 0.5799], ["Sc", 0.7277, 0.7767, 0.7421], ["O", 0.4561, 0.9618, 0.8357], ["O", 0.4051, 0.4951, 0.2981], ["O", 0.2247, 0.8491, 0.4398], ["O", 0.0663, 0.6408, 0.7196], ["Sc", 0.0176, 0.0299, 0.6784], ["O", 0.7891, 0.7279, 0.5424], ["O", 0.896, 0.5238, 0.8406], ["O", 0.1085, 0.0293, 0.3927], ["Sc", 0.5853, 0.6298, 0.5501], ["O", 0.8276, 0.0956, 0.5594], ["H", 0.9003, 0.2486, 0.2762], ["H", 0.8084, 0.0378, 0.2996], ["H", 0.3359, 0.4104, 0.3031], ["H", 0.0353, 0.1389, 0.2857], ["H", 0.8439, 0.7985, 0.9135], ["H", 0.5375, 0.4168, 0.8986], ["H", 0.3618, 0.5828, 0.9197], ["H", 0.977, 0.3906, 0.9199]]}, "definitions": "The barrier for holes is the channel's valence edge less the insulator's, and that for electrons is the insulator's conduction edge less the channel's. By our own rule, the glass's valence edge passes over one filled level for every 20 anions, which in oxides usually puts it 0.2 to 0.7 eV under the highest, and with nitrogen can put it further. Its conduction edge passes over up to as many empty levels that are spread over fewer than ten atoms.", "run_times": ["r²SCAN and HSE06 on the channel in our DFT code, 2 runs (3 to 12 atoms): 17 to 235 s each on 16 vCPUs (AMD EPYC, Intel Xeon).", "melt, quench and vibrations of the glass with PET-MAD, 6 runs (105 atoms): 959 to 2,937 s each on 4 vCPUs (AMD EPYC, Intel Xeon).", "r²SCAN relaxation of the glass in our DFT code, 6 runs (105 atoms): 75 to 466 s each on 16 vCPUs (AMD EPYC, Intel Xeon).", "levels of the glass in our DFT code, once with HSE06 and twice with dielectric-dependent PBE0, 6 runs (105 atoms): 253 to 497 s each on 16 vCPUs (AMD EPYC).", "melt and quench of the film with PET-MAD, 16 runs (157 atoms): 1,163 to 3,237 s each on 4 vCPUs (AMD EPYC, Intel Xeon).", "relaxation of the sheet on the film with PET-MAD and D3, 16 runs (193 atoms): 324 to 1,124 s each on 4 vCPUs (AMD EPYC, Intel Xeon).", "r²SCAN+rVV10 relaxation of the stack in our DFT code, 16 runs (193 atoms): 97 to 194 s each on 16 vCPUs (AMD EPYC)."]}